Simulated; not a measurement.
{"formula": "ScZrRh6", "space_group": "P6_3/mmc", "property": "optical response and colour of a metal", "method": {"name": "r²SCAN", "program": "dft", "known_error": "In our tests on 21 metals, its reflectance near 633 nm missed the measured one by 4 percentage points in the median, but by 19 to 28 in copper, TiN and AuAl₂, and in an earlier test by 38 in VN."}, "notes": ["The spectrum is that of independent particles, without local fields or spin–orbit coupling. The free electrons' damping isn't calculated, but taken as 0.1 eV. The transitions between bands are smeared by 0.1 eV, and their lifetimes, which would smooth peaks and dips, are left out.", "A reflectance is a flat surface's at normal incidence, and the colour is that of its mirror reflection in daylight. They and ε are means over polarisations. The film is free-standing and has that mean ε, and the sunlight is AM1.5G. The sphere is far smaller than the wavelength, and a value for a range is a mean over photon energy. The dip is the lowest clear local minimum from 390 to 750 nm, and its place is only rough.", "The lowest plasmon is taken as the first energy at which ε₁ rises through zero with an ε₂ under 2, or under 5 if that zero is sharp. The strongest peak of energy loss can lie far higher. Over 8 eV ε₁ often grazes zero, so the plasmon can be many eV wide, and another zero could have counted. Its energy hasn't been tested against measurement."], "values": {"unscreened_plasma_energy_of_free_electrons_eV": 4.5, "least_unscreened_plasma_energy_over_polarisations_eV": 4.42, "polarisation_of_plasmon_and_onset": "none, as they are those of the mean ε", "lowest_plasmon_eV": 10.12, "interband_onset_eV": null, "reflectance_percent": {"450 nm": 52, "550 nm": 57, "633 nm": 65, "650 nm": 66}, "permittivity_at_633_nm": {"ε1": -9.7, "ε2": 23}, "dip_in_reflectance": {"wavelength_nm": 480, "reflectance_percent": 51}, "interband_ε2": {"0.5 eV": 123, "0.75 eV": 86, "1 eV": 65, "1.25 eV": 50, "1.5 eV": 37, "2 eV": 22, "3 eV": 20, "5 eV": 10}, "plasmonic_quality_−ε1/ε2_at_633_nm": 0.42, "colour_CIELAB": {"L*": 81, "a*": 4, "b*": 6, "C*": 8}, "sunlight_absorbed_by_an_opaque_piece_percent": 33, "daylight_through_a_10_nm_film_percent": 22, "width_of_hyperbolic_range_eV": 0.0, "absorption_of_a_small_sphere_in_water_um2_per_um3": {"400 to 700 nm": 13, "700 to 1350 nm": 3.1}, "mean_interband_ε2_from_800_to_2500_nm": 68}, "structure": {"cell": {"a": 5.567, "c": 8.967}, "sites": [["Sc", "2c", "1/3", "2/3", 0.25], ["Zr", "2a", 0, 0, 0], ["Rh", "6g", 0.5, 0, 0], ["Rh", "6h", 0.8292, 0.6584, 0.25]], "relaxed_in": "r²SCAN", "starting_structure": "a calculated one, made by putting other elements into a structure from the Materials Project or the Crystallography Open Database and relaxing it with the learned potential PET-OMat"}, "ground_state": {"method": "r²SCAN", "program": "dft", "energy_above_hull_meV_per_atom": 34, "magnetic_order": "none"}, "notes_on_the_results": {"notes": ["The free electrons' plasma energy is 4.50 eV (4.5 across c and 4.4 along c). The mean ε₁ first rises through zero at 2.53 eV, but with an ε₂ of 17 that is too damped to count as a plasmon. The lowest zero that is sharp, or has little loss, is the plasmon at 10.12 eV.", "Up to 8 eV, the mean ε₂ of the transitions between bands has a local peak of 22 at 3.4 eV. It is already over 1 at 0.3 eV, the lowest energy that is looked at, so no onset is given. A clear window, in which it stays under 1 just above the plasmon, is looked for only where the plasmon lies under 5 eV.", "The absorption of a small sphere of it in water has no strong, clear peak between 0.5 and 5 eV, but rises to 46 μm² per μm³ by 5 eV. The sphere's plasmon needs ε₁ near −3.5 and a small ε₂.", "From 2.47 eV to 3.30 eV, ε₁ is negative for one polarisation and positive for another. But to count as hyperbolic it has to be larger in size than ε₂ in both, and no such range is 0.05 eV wide. Within that stretch it comes nearest at 2.84 eV, where ε is 4.8 + 19i across c and −5.8 + 20i along c.", "The remaining notes are on the crystal's structure and ground state.", "Another structure of this formula, one built by analogy with a form of UScRh₆, in space group P4/mmm, lies 33 meV per atom below the crystal."]}, "run_times": {"this_property": ["r²SCAN single point with independent-particle optics (16 atoms, 320 k-points, 281 bands, k·p interpolation between the k-points): 7.4 min on 4 vCPUs (Intel Xeon)."]}}